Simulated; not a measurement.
{"formula": "Y3CoGa3", "space_group": "C2/m", "property": "magnetic ground state among collinear orders", "method": {"name": "r²SCAN", "program": "dft", "known_error": "On metals of V to Ni other than oxides and halides in our tests, it told rightly whether a magnet has a net moment or is an antiferromagnet in 82 of 96, made strong magnets' net moments 14% too large on average, and gave moments to 13 of 22 that have no magnetic order. Its competing phases and elements may have used any of our builds. Put on one zero, their energies agreed within 0.13 meV per atom in nine of ten, but about one magnetic run in fifty ended in another state."}, "notes": ["The moments are spins alone, and a site's is that within a sphere whose radius is about 0.4 of its atom's shortest bond.", "A label such as Y1 counts that element's sites, in the structure's order.", "r²SCAN puts the magnetic metals Cr, Fe and Co too low in energy beside many of their compounds, so one that has been made can seem unstable, most of all where that element is among its competing phases.", "Plain r²SCAN's moments in the antiferromagnetic metals that we tested were about right where the measured ones are large, but 1 to 2 μB too high where those are about 2 μB or less. Plain r²SCAN also gives moments, small or large, to many metals that have no magnetic order."], "caution": "Some of these results are doubtful; see the notes after them.", "structure": {"cell": {"a": 10.698, "b": 4.287, "c": 14.121, "beta": 110.99}, "sites": [["Y", "4i", 0.0369, 0, 0.385], ["Y", "4i", 0.1014, 0, 0.9225], ["Y", "4i", 0.2476, 0, 0.2314], ["Co", "4i", 0.2575, 0, 0.5918], ["Ga", "4i", 0.3567, 0, 0.4563], ["Ga", "4i", 0.3889, 0, 0.9228], ["Ga", "4i", 0.4552, 0, 0.7616]], "relaxed_in": "r²SCAN", "starting_structure": "a calculated one from the Alexandria database"}, "values": {"magnetic_order": "antiferromagnetic", "kind_of_order_is_decided_in_this_method": true, "net_moment_μB_per_formula_unit": 0.0, "site_moments_μB": {"Y1": [0.04, -0.04], "Co": [1.54, -1.54]}, "list_of_orders": [{"order": "the ground state's order (spins opposed in half of the Co–Co pairs at 3.37 Å, none at 5.19 Å, all at 6.57 Å and all at 10.78 Å)", "energy_meV_per_magnetic_atom": -25}, {"order": "spins opposed in half of the Co–Co pairs at 3.37 Å, none at 5.19 Å, none at 6.57 Å and all at 10.78 Å", "energy_meV_per_magnetic_atom": -23}, {"order": "spins opposed in half of the Co–Co pairs at 3.37 Å, none at 5.19 Å, all at 6.57 Å and none at 10.78 Å", "energy_meV_per_magnetic_atom": -22}, {"order": "spins opposed in half of the Co–Co pairs at 3.37 Å, all at 5.19 Å, none at 6.57 Å and all at 10.78 Å", "energy_meV_per_magnetic_atom": -19.4}, {"order": "spins opposed in all of the Co–Co pairs at 3.37 Å, all at 5.19 Å, all at 6.57 Å and none at 10.78 Å", "energy_meV_per_magnetic_atom": -19.1}, {"order": "parallel spins", "energy_meV_per_magnetic_atom": 0}]}, "ground_state": {"method": "r²SCAN", "program": "dft", "energy_above_hull_meV_per_atom": 42}, "notes_on_the_results": {"notes": ["By their coarse meshes of k-points, the list's energies can be several meV off.", "Spins are opposed in half of the Co–Co pairs at 3.32 Å and in all at 4.29 Å. The spins form (110) layers 2.0 Å apart, two up and two down.", "This is the lowest state found from 15 collinear starts. The list's distances and energies, per Co, are from rougher runs with fewer k-points, on the structure relaxed from parallel spins. With the two compared states relaxed and with the full k-points, this state lies 29 meV per Co below parallel spins. The list leaves out further states, from −18.8 up.", "By our own fit to the orders' energies, the Co–Co pairs at 3.37 Å favour opposed spins, yet this order has half of them parallel. So a non-collinear order, which this search leaves out, is likely to be lower.", "In its magnetic order, a distortion shifts atoms by up to 0.04 Å, which is averaged out in the structure that is given."]}}